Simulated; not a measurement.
{"formula": "BaFe2GeN2", "space_group": "P2_1/m", "property": "altermagnetism and spin splitting", "method": {"name": "r²SCAN", "program": "dft", "known_error": "Its classing of a given order agreed with a second analysis for all 137 antiferromagnets in our tests, so it is as sure as the calculated order and structure."}, "notes": ["The remaining notes are on the crystal's structure and ground state.", "r²SCAN can give a metal moments that are too large, or that the real one lacks, and can choose the wrong order."], "caution": "The crystal's structure or ground state is in some doubt; see the notes after the results.", "structure": {"cell": {"a": 6.486, "b": 4.974, "c": 7.391, "beta": 111.7}, "sites": [["Ba", "2e", 0.1814, 0.25, 0.3477], ["Fe", "4f", 0.3622, 0.5003, 0.8083], ["Ge", "2e", 0.701, 0.25, 0.9384], ["N", "2e", 0.1647, 0.25, 0.7213], ["N", "2e", 0.6131, 0.25, 0.3465]], "relaxed_in": "r²SCAN", "starting_structure": "a calculated one from the Alexandria database"}, "values": {"is_altermagnet": false, "largest_spin_moment_within_a_sphere_μB": 1.4}, "ground_state": {"method": "r²SCAN", "program": "dft", "energy_above_hull_meV_per_atom": 135, "magnetic_order": "antiferromagnetic"}, "notes_on_the_results": {"notes": ["In the calculated order, spins are opposed in all of the Fe–Fe pairs at 2.49 Å and in all at 2.73 Å. The real crystal's pattern can be another.", "It isn't an altermagnet, since a translation takes one spin's atoms to the other's, which makes the two spins' bands the same at every k-point. None of the orders that were searched is one.", "The remaining notes are on the crystal's structure and ground state.", "Without a U, r²SCAN may turn an insulating nitride with moments into a metal: in our tests HSE06 opened a gap of over 0.3 eV in 12 of 40 such metals."]}}